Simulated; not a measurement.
{"formula": "MgCu3Zn9", "space_group": "C2/m", "property": "optical response and colour of a metal", "method": {"name": "r²SCAN", "program": "dft", "known_error": "In our tests on 21 metals, its reflectance near 633 nm missed the measured one by 4 percentage points in the median, but by 19 to 28 in copper, TiN and AuAl₂, and in an earlier test by 38 in VN."}, "notes": ["The spectrum is that of independent particles, without local fields or spin–orbit coupling. The free electrons' damping isn't calculated, but taken as 0.1 eV. The transitions between bands are smeared by 0.1 eV, and their lifetimes, which would smooth peaks and dips, are left out.", "A reflectance is a flat surface's at normal incidence, and the colour is that of its mirror reflection in daylight. They and ε are means over polarisations. The film is free-standing and has that mean ε, and the sunlight is AM1.5G. The sphere is far smaller than the wavelength, and a value for a range is a mean over photon energy.", "r²SCAN puts the filled d bands of Cu too high, so any transitions from them begin too low, in a true metal by some tenths of an eV.", "The lowest plasmon is taken as the first energy at which ε₁ rises through zero with an ε₂ under 2, or under 5 if that zero is sharp. The strongest peak of energy loss can lie far higher. Over 8 eV ε₁ often grazes zero, so the plasmon can be many eV wide, and another zero could have counted. Its energy hasn't been tested against measurement."], "structure": {"cell": {"a": 4.994, "b": 12.09, "c": 6.535, "beta": 111.8}, "sites": [["Mg", "2a", 0, 0, 0], ["Cu", "2c", 0, 0, 0.5], ["Cu", "4e", 0.25, 0.25, 0], ["Zn", "2d", 0, 0.5, 0.5], ["Zn", "8j", 0.1114, 0.3899, 0.2166], ["Zn", "8j", 0.1616, 0.1755, 0.3434]], "relaxed_in": "r²SCAN", "starting_structure": "a calculated one from the Alexandria database"}, "values": {"unscreened_plasma_energy_of_free_electrons_eV": 5.69, "least_unscreened_plasma_energy_over_polarisations_eV": 5.42, "polarisation_of_plasmon_and_onset": "in the direction in which the crystal conducts best", "lowest_plasmon_eV": 12.44, "interband_onset_eV": null, "reflectance_percent": {"450 nm": 73, "550 nm": 77, "633 nm": 79, "650 nm": 79}, "permittivity_at_633_nm": {"ε1": -27, "ε2": 25}, "interband_ε2": {"0.5 eV": 122, "0.75 eV": 106, "1 eV": 88, "1.25 eV": 55, "1.5 eV": 42, "2 eV": 23, "3 eV": 11, "5 eV": 3.6}, "plasmonic_quality_−ε1/ε2_at_633_nm": 1.1, "colour_CIELAB": {"L*": 90, "a*": 1, "b*": 3, "C*": 3}, "sunlight_absorbed_by_an_opaque_piece_percent": 22, "daylight_through_a_10_nm_film_percent": 17, "width_of_hyperbolic_range_eV": 0.0, "absorption_of_a_small_sphere_in_water_um2_per_um3": {"400 to 700 nm": 9.9, "700 to 1350 nm": 2.0}, "mean_interband_ε2_from_800_to_2500_nm": 80}, "ground_state": {"method": "r²SCAN", "program": "dft", "energy_above_hull_meV_per_atom": 28, "magnetic_order": "none"}, "notes_on_the_results": {"notes": ["The free electrons' plasma energy is 5.69 eV (6.1 nearly perpendicular to the bc plane, 5.6 at 5° from c and 5.4 along b). The plasmon is given for light polarised in the direction in which the crystal conducts best. With the transitions between bands, the lowest plasmon lies at 12.44 eV, where that polarisation's ε₁ rises through zero and ε₂, with the free electrons' part, is 0.88.", "For light polarised in the direction in which the crystal conducts best, the ε₂ of the transitions between bands is already over 1 at 0.3 eV, the lowest energy that is looked at, so no onset is given. A clear window, in which it stays under 1 just above the plasmon, is looked for only where the plasmon lies under 5 eV.", "At 633 nm, depending on the polarisation, the reflectance runs from 78 to 82%, a contrast of 4 points.", "The absorption of a small sphere of it in water has no strong, clear peak between 0.5 and 5 eV, but rises to 115 μm² per μm³ by 5 eV. The sphere's plasmon needs ε₁ near −3.5 and a small ε₂."]}, "run_times": {"this_property": ["r²SCAN single point with independent-particle optics (13 atoms, 375 k-points, 148 bands, k·p interpolation between the k-points): 52 s on 16 vCPUs (AMD EPYC)."]}}